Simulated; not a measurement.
{"formula": "Na2HoWO4(PO4)", "space_group": "Ibca", "property": "band gap", "method": {"name": "HSE06, without phonons or spin–orbit coupling, but for the values that name the coupling", "program": "our DFT code"}, "notes": ["Real 4f levels can lie within the gap, and absorb light below it.", "Coordinates of k are in the reciprocal axes of the conventional cell.", "The remaining notes are on the crystal's structure and ground state.", "Ho is calculated as trivalent, with its 4f electrons held in the core, so their moment and levels are left out. Its PAW file is pslibrary's, regenerated with an added f projector that was set by agreement with VASP.", "The ground state's values with spin–orbit coupling are our DFT code's without it, plus the changes that VASP finds in r²SCAN, since our DFT code can't add it with our PAW files that hold 4f electrons in the core."], "values": {"band_gap_eV": 6.47, "gap_type": "direct", "valence_top_at": "Γ", "conduction_bottom_at": "Γ", "least_direct_gap_eV": 6.47, "band_gap_with_spin_orbit_eV": 6.42, "least_direct_gap_with_spin_orbit_eV": 6.42}, "structure": {"cell": {"a": 6.85, "b": 12.046, "c": 17.971}, "sites": [["Na", "16f", 0.0064, 0.053, 0.1543], ["Ho", "8d", 0.25, 0.3211, 0], ["W", "8e", 0, 0.25, 0.3223], ["P", "8d", 0.25, 0.0682, 0], ["O", "16f", 0.0397, 0.1293, 0.7684], ["O", "16f", 0.0743, 0.1479, 0.0068], ["O", "16f", 0.2114, 0.227, 0.379], ["O", "16f", 0.2399, 0.0079, 0.5684]], "relaxed_in": "r²SCAN", "starting_structure": "a calculated one from the Materials Project"}, "ground_state": {"method": "r²SCAN", "program": "our DFT code", "energy_above_hull_meV_per_atom": 24, "band_gap_eV": 5.38, "band_gap_with_spin_orbit_eV": 5.33, "magnetic_order_without_4f_moments": "none"}, "notes_on_the_results": {"notes": ["The valence bands are as high at the zone-boundary point k = (0, 0, 1), to within 0.01 eV.", "The gap with spin–orbit coupling is HSE06's, less the 0.05 eV that the coupling takes from the gap in VASP's r²SCAN on this structure. That is only an estimate. The least direct gap with it is estimated in the same way. The coupling can't be added in our DFT code, since our PAW files with 4f electrons in the core are only scalar-relativistic."], "on_the_method": {"known_error": "In our tests on 35 oxides of early transition metals to which it gave over 4 eV, HSE06's gap was always wider than the measured one, mostly an edge of absorption, by 1.0 eV on average."}}, "run_times": {"this_property": ["Our DFT code, HSE06 single point with band energies (52 atoms, 16 k-points, bands at 4 k-points): 5.9 min on 32 vCPUs (AMD EPYC)."]}}